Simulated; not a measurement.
{"fragment": "cyclo[CCH2CH2CHCHCH2CH2CH]", "formula": "C8H11", "covered_by": "N*, 6 in the cell, or 3.7 a nm²", "face": "Ir(111)", "about": "Part of a network of reactions for the thermal atomic layer deposition of Ir on itself. The slab was cut from the crystal at rev-vdW-DF2's lattice (a = 3.859 Å), and is 11.1 Å thick, with its lowest 67% of atoms held. In rev-vdW-DF2's tests of this slab with Cl, CO and an adatom, a finer k-mesh than the energies' moved an energy of adsorption by up to 0.02 eV (1.0%), a wider cell (where the site was the same) by 0.05 eV (2.3%), and more held layers by 0.06 eV (2.9%), where the percentages are of those energies' mean size.", "method": "Plane-wave PAW DFT in our DFT code. rev-vdW-DF2 made the structures and vibrations, from starts that learned potentials proposed, and r²SCAN+rVV10, optB88-vdW and RPBE are single points on those structures. optB88-vdW is close kin to rev-vdW-DF2, so their agreement shows little. RPBE has no dispersion, so it binds large fragments too weakly, to the slab and to each other. A star marks what is adsorbed. Energies are electronic, with no zero-point energy unless they say so. PET-MAD ran with D3 dispersion. The slab is Ir150, with its lowest 100 atoms held, in a cell of 1.61 nm² by 27.5 Å, with a dipole correction. Its k-mesh is 2×2 shifted for structures and 3×3 shifted for energies, which are extrapolated from a Gaussian smearing of 0.2 eV. Each energy had a search for lower electronic states. rev-vdW-DF2's also tested for a magnet, and the other methods have spin only where it found one. In a bond or a structure the slab's atoms are marked (s) and the layer's (l), and z is from the slab's highest atom under the layer alone. Atoms count as bonded within 1.22 times the sum of their covalent radii plus 0.1 Å, and hollows of different stacking aren't told apart. Wavenumbers are with the slab held still, so by the reduced mass the stretch of a bond to one of its atoms is too low, by up to about half where that atom is much the lighter. The layer is held still too, so the stretch of a heavy atom's bond to one of its light atoms can be several times too low. The layer's copies are spectators, and whatever the equation names is added to them. Every structure has that same count, which stay whole on the slab but are arranged anew, and its energy is taken against the layer alone, as its own search arranged it, which needn't be the lowest way. What is added can squeeze the spectators into the rest of a small cell, which can cost more than on a wide face at this coverage. Only a metal atom that is added, bare or in a complex, may bond to spectators, and not if one of its ligands is their like. Any other bond to one counts as another species, and so as another step. Whether such a layer would form, or last at a process's temperature, isn't tested here.", "the_layer_alone_in_rev-vdW-DF2": {"copies_by_their_bonds": {"N to 3 Ir": 6}}, "known_errors": ["Against 9 binding energies of H, O and small molecules on Ru, Rh and Ir, derived from measurements, the mean absolute error was 0.33 eV (29% of the mean size) in rev-vdW-DF2, 0.49 (43%) in r²SCAN+rVV10, 0.33 (29%) in optB88-vdW and 0.29 (25%) in RPBE. In rev-vdW-DF2, all of them were too strong. RPBE's error is mostly that of NH₃ and two alkanes, which it binds too weakly or not at all. In rev-vdW-DF2, 7 differences between them of over 0.2 eV (0.61 on average) were 25% off, and 100% had the right sign. So rev-vdW-DF2 missed our pass mark (0.2 eV and 25%, with differences under 50% off and 85% right in sign). Trends between faces are barely tested. No measured case had a halogen, a precursor or a large ligand, or was on Mo or a compound.", "That check is of clean faces. Among spectators only two values were checked, water's binding among O on Ru and CO's barrier to burning among O on Rh (with 0.44 of a layer, against the measured 0.5), and the mean absolute error was 0.18 eV (20% of the mean size) in rev-vdW-DF2, 0.33 (37%) in r²SCAN+rVV10, 0.18 (21%) in optB88-vdW and 0.27 (30%) in RPBE. These are too few for a pass.", "A lower arrangement may exist. A fragment that is no step's reactant has seldom had such a start.", "Of 161 random states and tops on covered faces, a search twice as long from another seed found one lower by over 0.1 eV for 29 (18%), by 1.12 eV at most, and only a higher one for 25. It found one for 1 of the 2 that had none.", "In 14 random cases with no spin in the narrower cells, VASP's r²SCAN+rVV10 gave the saddles' heights over their two ends within 0.008 eV of this program's on average (1.0% of their mean size), and 0.04 eV at worst."], "search": "The learned potential PET-MAD relaxed 73 starts, and then 32 changes to the lowest. Some were set aside, as it bonded to a spectator (6 starts); it broke up (2 starts). Another learned potential relaxed the lowest again. DFT relaxed 4 of the proposed structures.", "reaction": "8 CH4(g) → cyclo[CCH2CH2CHCHCH2CH2CH]* + 10.5 H2(g)", "its_energy_eV": {"covered": {"rev-vdW-DF2": 6.47, "r²SCAN+rVV10": 7.16, "optB88-vdW": 6.52, "RPBE": 9.68, "range": "3.21 eV, 43% of their mean size (0.69 eV without RPBE)", "signs": "agree"}, "clean": {"rev-vdW-DF2": 6.19, "r²SCAN+rVV10": 6.83, "optB88-vdW": 6.29, "RPBE": 9.37}}, "rise_from_the_clean_face_eV": {"rev-vdW-DF2": 0.28, "r²SCAN+rVV10": 0.33, "optB88-vdW": 0.23, "RPBE": 0.31, "range": "0.10 eV, 35% of their mean size (0.10 eV without RPBE)", "signs": "agree"}, "in_rev-vdW-DF2": {"bonded": "C to 2 Ir; C to 1 Ir (×3)", "bonded_on_the_clean_face": "C to 2 Ir; C to 1 Ir (×3)", "bonds_to_the_slab_Å": {"C1–Ir(s)": [2.06, 2.17], "C2–Ir(s)": [2.12], "C10–Ir(s)": [2.18], "C12–Ir(s)": [2.17]}, "own_bonds_Å": {"C1–C2": 1.49, "C2–C4": 1.52, "C4–C7": 1.53, "C7–C10": 1.52, "C10–C12": 1.51, "C12–C14": 1.54, "C1–C17": 1.51, "C14–C17": 1.55}, "bader_charge_e": -0.12, "bader_charges_e": {"C1": -0.2, "C2": -0.1, "C4": 0.04, "C7": 0.04, "C10": -0.09, "C12": -0.08, "C14": 0.04, "C17": 0.05}, "work_function_eV": {"the_layer_alone": 5.92, "with_it": 5.1}, "wavenumbers_cm-1": "109 140 146 191 219 255 273 312 354 379 426 499 532 579 658 675 758 789 803 812 876 935 944 966 980 993 1018 1038 1078 1123 1137 1165 1178 1203 1211 1236 1252 1268 1292 1302 1332 1340 1404 1414 1422 1440 2844 2882 2899 2913 2918 2924 2935 2944 2962 2983 3000", "to_the_nearest_spectators_Å": ["H13–N(l) 2.57", "H19–N(l) 2.78", "H3–N(l) 2.80"], "structure_Å": "C1 0.00 0.00 1.73; C2 -1.17 0.89 1.98; H3 -0.78 1.91 2.16; C4 -2.18 0.64 3.09; H5 -1.60 0.56 4.03; H6 -2.78 1.56 3.19; C7 -3.14 -0.55 2.98; H8 -3.37 -0.90 4.01; H9 -4.11 -0.21 2.58; C10 -2.70 -1.76 2.18; H11 -3.38 -2.60 2.40; C12 -1.26 -2.22 2.26; H13 -1.26 -3.32 2.23; C14 -0.31 -1.78 3.39; H15 0.30 -2.64 3.67; H16 -0.90 -1.49 4.27; C17 0.64 -0.63 2.94; H18 0.77 0.13 3.73; H19 1.63 -1.04 2.70; Ir(s) -0.49 -1.59 0.33; Ir(s) 0.93 0.65 0.01; Ir(s) -1.83 0.80 -0.03; Ir(s) -3.11 -1.60 0.04; N(l) -1.80 -5.55 1.08; N(l) 2.33 -3.19 1.10; N(l) 0.91 3.88 1.10"}, "notes": ["Some of the clean face's values are from a cell of another width."], "run_times": ["a search for a fragment's layers with the learned potential PET-MAD (181 atoms): 3,808 s on 16 vCPUs (Intel Xeon).", "anneals by molecular dynamics, and relaxations with a learned potential, and not DFT (156 atoms): 113 s on one shared H100.", "relaxations with a learned potential, and not DFT, 2 runs (156 to 175 atoms): 1 s each on one shared H100.", "rev-vdW-DF2 relaxation of a slab in our DFT code, 8 runs (156 to 175 atoms): 194 to 932 s each on 16 vCPUs (AMD EPYC, Intel Xeon).", "a run of our DFT code that needed more memory, 2 runs (156 to 175 atoms): 254 to 1,122 s each on 16 vCPUs (AMD EPYC, Intel Xeon).", "rev-vdW-DF2 single point on a slab in our DFT code, with a search for lower electronic states, 2 runs (156 to 175 atoms): 658 to 1,382 s each on 32 vCPUs (AMD EPYC, Intel Xeon).", "a search for a fragment's poses with the learned potential PET-MAD (169 atoms): 1,237 s on 16 vCPUs (Intel Xeon).", "a search for a fragment's poses among spectators with the learned potential PET-MAD (175 atoms): 565 s on 16 vCPUs (AMD EPYC).", "r²SCAN+rVV10 single point on a slab in our DFT code, with a search for lower electronic states, 2 runs (156 to 175 atoms): 537 to 746 s each on 16 vCPUs (AMD EPYC).", "optB88-vdW single point on a slab in our DFT code, with a search for lower electronic states, 2 runs (156 to 175 atoms): 158 to 324 s each on 16 vCPUs (AMD EPYC, Intel Xeon).", "RPBE single point on a slab in our DFT code, with a search for lower electronic states, 2 runs (156 to 175 atoms): 207 to 1,046 s each on 16 vCPUs (AMD EPYC, Intel Xeon).", "rev-vdW-DF2 single point on a slab in our DFT code, with a search for lower electronic states (156 atoms): 97 s on 16 vCPUs (AMD EPYC).", "rev-vdW-DF2 force constants of an adsorbate by finite differences in our DFT code, 4 runs (175 atoms): 1,124 to 4,187 s each on 16 vCPUs (AMD EPYC, Intel Xeon)."]}